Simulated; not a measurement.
{"formula": "ZnAu2F8", "space_group": "P2_1/c", "property": "quasiparticle band gap", "method": {"name": "G₀W₀ from r²SCAN, without phonons or spin–orbit coupling, but for the values that name the coupling", "program": "dft", "known_error": "In our tests on 16 semiconductors with heavy atoms, none an oxide, G₀W₀ from r²SCAN missed the measured band gap by 0.2 eV on average without spin–orbit coupling, and by 0.13 with it."}, "notes": ["For the gap with spin–orbit coupling, each band edge is moved as the coupling moves it in r²SCAN.", "Excitons absorb light below this gap: in our calculations on halides by 0.1 eV in a network with a narrow gap, as in PbI₂, and by 0.5 to 2.3 eV where the gap is wide or the complexes are separate, as in NaCl, LiF and Cs₂TiBr₆.", "The DFT code gives the quasiparticle levels, and our own scripts extrapolate them in plane waves and k-points and interpolate them onto a denser mesh of k-points.", "Coordinates of k are in the reciprocal axes of the conventional cell."], "caution": "Some of these results are doubtful; see the notes after them.", "structure": {"cell": {"a": 5.517, "b": 5.509, "c": 10.777, "beta": 109.73}, "sites": [["Zn", "2a", 0, 0, 0], ["Au", "4e", 0.3673, 0.2057, 0.3367], ["F", "4e", 0.0674, 0.1004, 0.1914], ["F", "4e", 0.1657, 0.2052, 0.4561], ["F", "4e", 0.329, 0.6902, 0.5199], ["F", "4e", 0.4357, 0.7006, 0.2783]], "relaxed_in": "r²SCAN", "starting_structure": "a measured one from the Crystallography Open Database"}, "values": {"band_gap_eV": 5.46, "gap_type": "indirect, but nearly direct", "valence_top_at": "zone-boundary point k = (0, 0.5, 0.5)", "conduction_bottom_at": "zone-boundary point k = (0.5, 0, 0)", "least_direct_gap_eV": 5.55, "least_direct_gap_at": "zone-boundary point k = (0.5, 0, 0)", "numerical_error_eV": 0.09, "quasiparticle_weight_at_valence_top": 0.77, "quasiparticle_weight_at_conduction_bottom": 0.79, "gap_between_the_same_states_in_r²SCAN_eV": 2.31, "gap_between_the_same_states_with_bare_exchange_eV": 13.2, "band_gap_with_spin_orbit_eV": 5.37, "least_direct_gap_with_spin_orbit_eV": 5.44}, "ground_state": {"method": "r²SCAN", "program": "dft", "energy_above_hull_meV_per_atom": 0, "band_gap_eV": 2.31, "band_gap_with_spin_orbit_eV": 2.22, "magnetic_order": "none"}, "notes_on_the_results": {"notes": ["On 18 k-points, with the screening and the empty bands cut off at 100 eV, G₀W₀'s gap is an unconverged 5.39 eV. Extrapolating the mesh, from 8 and 18 points, changes that by −0.02 eV. Extrapolating the basis, by runs with harder PAW files and cutoffs of up to 260 eV on a coarser mesh, and by a remainder that is fitted to higher cutoffs in small cells, changes it by +0.10 eV. An edge lies between the mesh's points, where the correction is interpolated. The numerical error is about ±0.09 eV, mostly from the basis.", "G₀W₀ more than doubles r²SCAN's gap, so it depends more than usual on that start. In our tests on 14 such crystals, a start from HSE06 gave 0.1 to 1.3 eV more, with a median of 0.45.", "The remaining notes are on the crystal's structure and ground state.", "Learned potentials relaxed some other structures of this formula and put them higher, and DFT didn't calculate them, so one may still be lower."]}, "run_times": {"this_property": ["G₀W₀@r²SCAN quasiparticle energies with their ground state, 4 runs (22 atoms): from 21 s (2 k-points, 806 bands, 100 eV screening cutoff) to 1.7 min (2 k-points, 1,598 bands, 165 eV screening cutoff) on 4 vCPUs (AMD EPYC), summing to 3.8 min.", "G₀W₀@r²SCAN quasiparticle energies with their ground state, 2 runs (22 atoms): 28 s (18 k-points, 806 bands, 100 eV screening cutoff) and 87 s (2 k-points, 3,049 bands, 260 eV screening cutoff) on 16 vCPUs (AMD EPYC).", "r²SCAN single point with band energies, 2 runs (22 atoms, 36 k-points): 14 s (bands at 1 k-point) and 17 s (bands at 7 k-points) on 4 vCPUs (AMD EPYC).", "r²SCAN+SOC single point with band energies (22 atoms, 36 k-points, with a search for the band edges over many further k-points): 19 s on 16 vCPUs (AMD EPYC).", "Together these used 53 vCPU-minutes."]}}